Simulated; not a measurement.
{"formula": "KCo(SeO4)2", "space_group": "P-3", "property": "band gap under pressure", "method": {"name": "r²SCAN+U (U = 2.3 eV on Co), from cells of slightly less and more volume with the shape and atoms relaxed, at 0 K", "program": "dft", "known_error": "In our tests of r²SCAN on nine mostly stiff crystals without moments, the gap's dE/d ln V was on average 1.0 eV from the measured one and its dE/dP 7 meV per GPa, though a soft crystal's error per GPa can be many times that."}, "notes": ["The remaining notes are on the crystal's structure and ground state.", "In a compound of low-spin Fe, Co or Ni without moments, the gap in r²SCAN+U can be too wide as well as too narrow."], "caution": "Some of these results are doubtful; see the notes after them.", "structure": {"cell": {"a": 4.83, "c": 8.26}, "sites": [["K", "1a", 0, 0, 0], ["Co", "1b", 0, 0, 0.5], ["Se", "2d", "1/3", "2/3", 0.2998], ["O", "2d", "1/3", "2/3", 0.1039], ["O", "6g", 0.0197, 0.3253, 0.3606]], "relaxed_in": "r²SCAN+U (U = 2.3 eV on Co)", "starting_structure": "a calculated one, made by putting other elements into a structure from the Materials Project or the Crystallography Open Database and relaxing it with the learned potential PET-OMat"}, "values": {"gap_slope_with_pressure_meV_per_GPa": 30.7, "gap_slope_with_log_volume_eV": -0.76, "least_direct_gap_slope_with_log_volume_eV": -0.87, "hydrostatic_bulk_modulus_GPa": 24.7}, "ground_state": {"method": "r²SCAN+U", "program": "dft", "energy_above_hull_meV_per_atom": 19, "band_gap_eV": 2.87, "magnetic_order": "none", "kind_of_order_is_decided_in_this_method": false}, "notes_on_the_results": {"notes": ["With 2% less and more volume (steps of 0.02 in ln V), and the shape and atoms relaxed, the pressure changes by +0.51 and −0.48 GPa, which is a bulk modulus of 24.7 GPa. Each 1% of volume changes a by 0.11% and c by 0.77%.", "The r²SCAN+U gap changes by +15 meV when squeezed and by −15 meV when stretched, so dE/d ln V is −0.76 eV and dE/dP is 30.7 meV per GPa.", "The least direct gap changes by +17 meV when squeezed and by −18 meV when stretched, so its dE/d ln V is −0.87 eV and its dE/dP is 35.4 meV per GPa.", "Its elastic constants didn't settle whether the structure is mechanically stable, and these results are for it with its symmetry kept.", "A slope of under 1 eV in the volume is within the method's error, so even its sign is unsure.", "The remaining notes are on the crystal's structure and ground state.", "Another structure of this formula, one from OQMD in space group C2/m, lies 8 meV per atom below the crystal.", "It has no moments but a trace, of 0.01 μB. Its two spins still fill differently shaped orbitals. That is a mixture of low and high spin, which this method can give near a spin crossover, and which may not be real.", "In r²SCAN+U, the closest state found with a higher spin on all of its Co lies 28 meV per such Co above the ground state. The balance between spin states depends strongly on the U, so the real crystal may be in another.", "A state with higher spins lies so close that the kind of order isn't decided.", "Its competing phases had fewer starts in their searches, so one with Co may have a lower state too, which would raise the energy above the hull."]}, "run_times": {"this_property": ["r²SCAN+U relaxation in a fixed cell, 9 runs (12 atoms, 256 k-points, spin-polarised): from 43 s (3 steps) to 2.9 min (5 steps) on 16 vCPUs (Intel Xeon), summing to 17 min.", "r²SCAN+U single point with band energies, 3 runs (12 atoms, 256 k-points, bands at 95 k-points): 31 to 39 s each on 4 vCPUs (Intel Xeon), summing to 1.7 min.", "r²SCAN+U single point with band energies, 3 runs (12 atoms, 256 k-points, bands at 95 k-points, spin-polarised): 80 s to 3.4 min each on 16 vCPUs (Intel Xeon), summing to 7.0 min.", "Together these used 6.4 vCPU-hours."]}}